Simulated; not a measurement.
{"formula": "CaZrNbIr2", "space_group": "I-4m2", "property": "relaxed structure and formation energy", "method": {"name": "r²SCAN", "program": "dft", "known_error": "On alloys and other crystals with few anions or none in our tests, it missed measured formation enthalpies by 0.05 eV per atom and volumes by 1.5% on average. Its competing phases and elements may have used any of our builds. Put on one zero, their energies agreed within 0.13 meV per atom in nine of ten, but about one magnetic run in fifty ended in another state."}, "notes": ["A learned potential took the relaxation's first steps, and DFT finished it. No distortion of lower symmetry was looked for, except any that an order of spins or orbitals brings, so the crystal may be unstable against one.", "The values with spin–orbit coupling rest on a further run, with no atom moved. All the others leave it out.", "The hull is built from a list of measured and predicted phases of these elements, in the same method. Most of those were relaxed by a learned potential and then loosely by DFT, which in a few left the potential's cell as it was.", "In our tests the cohesive energies of 22 transition metals missed by 0.4 eV per atom on average, and a compound carries its elements' errors in proportion.", "The states at the Fermi level are averaged over about 0.1 eV.", "Our list of phases has no other structure of this formula, so none was compared."], "structure": {"cell": {"a": 4.498, "c": 10.596}, "sites": [["Ca", "2a", 0, 0, 0], ["Zr", "2c", 0, 0.5, 0.25], ["Nb", "2d", 0, 0.5, 0.75], ["Ir", "4e", 0, 0, 0.3792]], "relaxed_in": "r²SCAN", "before_relaxation": {"source": "a calculated one from the Open Quantum Materials Database", "space_group": "I-4m2", "cell": {"a": 4.511, "c": 10.688}, "sites": [["Ca", "2a", 0, 0, 0], ["Zr", "2c", 0, 0.5, 0.25], ["Nb", "2d", 0, 0.5, 0.75], ["Ir", "4e", 0, 0, 0.3796]]}}, "values": {"formation_energy_eV_per_atom": -0.665, "energy_above_hull_meV_per_atom": 6, "cohesive_energy_eV_per_atom": 6.36, "band_gap_eV": 0.0, "states_at_fermi_level_per_eV_per_atom": 0.51, "unenhanced_sommerfeld_coefficient_mJ_per_K2_per_mol_of_atoms": 1.21, "density_g_per_cm3": 9.43, "volume_Å3_per_atom": 21.44, "magnetic_order": "none", "formation_energy_with_spin_orbit_eV_per_atom": -0.665, "band_gap_with_spin_orbit_eV": 0.0, "states_at_fermi_level_with_spin_orbit_per_eV_per_atom": 0.5, "dimensions_of_bonding": 3, "is_polar": false, "nearest_neighbours_Å": {"Ir–Ir": 2.56, "Nb–Ir": 2.63, "Zr–Ir": 2.63, "Ca–Ir": 3.43}, "neighbours": {"Ca": "8 Ir at 3.43 Å, 4 Zr at 3.47 Å and 4 Nb at 3.47 Å", "Zr": "4 Ir at 2.63 Å, 4 Nb at 3.18 Å and 4 Ca at 3.47 Å [distorted cuboctahedron]", "Nb": "4 Ir at 2.63 Å, 4 Zr at 3.18 Å and 4 Ca at 3.47 Å [distorted cuboctahedron]", "Ir": "1 Ir at 2.56 Å, 2 Zr at 2.63 Å, 2 Nb at 2.63 Å and 4 Ca at 3.43 Å"}, "lowest_mixture_of_other_formulas": [{"formula": "ZrIr", "space_group": "Cmcm", "share_of_atoms": 0.4, "formation_energy_eV_per_atom": -0.972, "structure_is_from": "the Materials Project"}, {"formula": "Nb3Ir", "space_group": "Pm-3n", "share_of_atoms": 0.222, "formation_energy_eV_per_atom": -0.487, "structure_is_from": "the Materials Project"}, {"formula": "Ca2NbIr3", "space_group": "P6_3/mmc", "share_of_atoms": 0.2, "formation_energy_eV_per_atom": -0.58, "structure_is_by_analogy": true}, {"formula": "Ca3Ir", "space_group": "Pnma", "share_of_atoms": 0.178, "formation_energy_eV_per_atom": -0.327, "structure_is_from": "Alexandria"}], "energy_above_that_mixture_meV_per_atom": 6}, "notes_on_the_results": {"notes": ["The formation energy is relative to fcc Ca, ω-Zr (lower in r²SCAN than its usual form), bcc Nb and fcc Ir.", "No lower state came from starting with parallel or opposed spins."]}, "run_times": {"relaxation_and_ground_state": ["The learned potential PET-MAD, first guess at the structure, which DFT may not use (5 atoms): 13 s on 4 vCPUs (Intel Xeon).", "r²SCAN single point, 8 runs: from 6 s (5 atoms, 75 k-points, spin-polarised) to 30 s (10 atoms, 144 k-points, spin-polarised, light settings) on 4 vCPUs (AMD EPYC), summing to 1.8 min.", "r²SCAN single point (10 atoms, 144 k-points, spin-polarised, light settings): 14 s on 16 vCPUs (AMD EPYC).", "r²SCAN relaxation (5 atoms, 400 k-points, 4 steps): 17 s on 4 vCPUs (AMD EPYC).", "r²SCAN single point with band energies (5 atoms, 400 k-points, bands at 199 k-points): 21 s on 4 vCPUs (AMD EPYC).", "r²SCAN single point with density of states (5 atoms, 243 k-points, 1,944-point k-mesh for the density of states): 14 s on 4 vCPUs (AMD EPYC).", "r²SCAN+SOC single point with density of states (5 atoms, 243 k-points, 1,944-point k-mesh for the density of states): 15 s on 16 vCPUs (AMD EPYC).", "Together these used 19 vCPU-minutes."]}}